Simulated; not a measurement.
{"property": "how strain changes a hop's barrier", "host": "zinc-blende GaP", "formula": "GaP", "defect": "an interstitial Ni", "symbol": "Ni_i", "method": "Plane-wave PAW DFT in our DFT code, in a supercell of 256 sites with one k-point away from Γ, Gaussian smearing of 0.01 eV and no symmetry, at 0 K and without vibrations, dispersion or spin–orbit coupling. The starts are the lowest form and the highest saddle of the lowest path for long-range travel that a search with elastic bands had found in r²SCAN, without strain and with an older build. r²SCAN relaxed the atoms to 0.005 eV/Å without strain, and to 0.01 at each strain of the series. The saddle, to twice those forces, came from a minimum-mode search that tested its curvature and order once but not its ends, and was mostly followed by relaxations across that mode and our own Newton steps along it. HSE06, PBEsol and DD-r²SCAN each moved the atoms again, without strain. Each method has its own lattice and elastic constants, and its cutoff's middle is 570 eV in r²SCAN, 390 eV in HSE06, 390 eV in PBEsol and 570 eV in DD-r²SCAN. DD-r²SCAN is a dielectric-dependent global hybrid on r²SCAN, whose 10.7% of exact exchange is the inverse of r²SCAN's optical permittivity. Each relaxed cell was searched for lower electronic states. A strained one starts from the unstrained structure and magnetic order, so another form may come lower under strain. Dipoles come from the stress less the perfect supercell's, averaged over the defect's own symmetry.", "known_error": "This kind missed its check against measurements. The main methods missed five measured migration volumes, all small, by 93% of their mean size on average. Only one was in a host with a gap, germanium, where r²SCAN has the right sign but over twice the size. No saddle's anisotropy was checked. A migration volume can depend on the supercell's size, mostly in oxides and Ge. In r²SCAN a larger supercell changed 13 of 77 migration volumes by over 10% and 0.5 Å³, with a median of 19% among those. Ten of them were among the 32 in oxides, and two among the five in Ge.", "definitions": "Strain and stress are positive in tension. The conventional cell's a lies along x and its b in the plane of x and y, and tensors are listed as xx, yy, zz, yz, xz and xy. The elastic dipole is minus the formation energy's slope in the strain, with the atoms' chemical potentials fixed. The relaxation volume is that energy's slope in the pressure, where 1 Å³ is 6.24 meV/GPa. It's the crystal's change of volume at a fixed number of sites. An atom's listed neighbours are only its nearest, and may leave out bonds that are over about a tenth longer. The barrier is the saddle's energy over the lowest form's, which needn't lie beside it, and leaves out the defect's formation. The migration dipole is the saddle's less the mean over the lowest form's orientations, and a positive migration volume means that pressure raises the barrier. Under biaxial strain the crystal is a film on the named plane with a free face, and under uniaxial stress a bar along the named direction with free sides, both by linear elasticity. Slopes are for the printed orientation under each equivalent plane or direction. The series takes at each sign the one that lowers the energy most, as if the defect could turn, and does so for the form and the saddle separately, so it gives the easiest copy of this hop, which needn't be enough for long-range travel. The barrier's slopes hold only while a strain splits the lowest form's orientations by less than kT.", "notes": ["This charge needn't be the stable one at a given Fermi level.", "PBEsol has no value for the saddle, since its run didn't finish.", "At a biaxial strain of +2% in r²SCAN, the saddle may have changed its form, as an atom moved 0.35 Å."], "host_crystal": {"space_group": "F-43m", "a_b_c_Å": {"r²SCAN": [5.452, 5.452, 5.452], "HSE06": [5.465, 5.465, 5.465], "PBEsol": [5.438, 5.438, 5.438], "DD-r²SCAN": [5.444, 5.444, 5.444]}, "volume_per_atom_Å3": {"r²SCAN": 20.26, "HSE06": 20.4, "PBEsol": 20.1, "DD-r²SCAN": 20.17}, "bulk_modulus_GPa": {"r²SCAN": 88, "HSE06": 88, "PBEsol": 85, "DD-r²SCAN": 91}, "elastic_constants_in_r²SCAN_GPa": {"C11": 142, "C12": 61, "C44": 73}, "band_gap_eV": {"r²SCAN": 1.85, "HSE06": 2.27, "PBEsol": 1.46, "DD-r²SCAN": 2.35}, "gap_under_pressure_meV_per_GPa": {"r²SCAN": -19.1, "HSE06": -20.1, "PBEsol": -21.1, "DD-r²SCAN": -18.0}}, "lowest_form": {"charge": 0, "net_spin_μB": 0, "structure_in_r²SCAN": {"point_group_within_0.04_Å": "3m", "in_words": "One Ni lies between the sites, with 3 P at 2.26 Å and 3 Ga at 2.43 Å.", "nearest_atoms_Å": ["Ni 0.00 0.00 0.00", "P -0.91 -0.91 1.86", "P 1.86 -0.91 -0.91", "P -0.91 1.86 -0.91", "Ga 0.45 0.45 -2.34", "Ga 0.45 -2.34 0.45", "Ga -2.34 0.45 0.45"]}, "Bader_charges_and_volumes_in_r²SCAN": "Ni +0.03 e and 13.2 Å³; the perfect host's Ga +0.92 e and 14.7 Å³; the perfect host's P -0.92 e and 25.8 Å³", "elastic_dipole_eV": {"r²SCAN": [3.3, 3.3, 3.3, 0.8, 0.8, 0.8], "HSE06": [3.2, 3.2, 3.2, 0.6, 0.6, 0.6], "PBEsol": [2.7, 2.7, 2.7, 0.6, 0.6, 0.6], "DD-r²SCAN": [3.3, 3.3, 3.3, 0.8, 0.8, 0.8]}, "relaxation_volume_Å3": {"r²SCAN": 5.9, "HSE06": 5.8, "PBEsol": 5.1, "DD-r²SCAN": 5.8}}, "saddle": {"charge": 0, "net_spin_μB": 0, "structure_in_r²SCAN": {"point_group_within_0.04_Å": "m", "in_words": "One Ni lies between the sites, with 1 Ga at 2.22 Å, 3 P at 2.34 to 2.47 Å and 3 Ga at 2.50 to 2.60 Å. The host's other largest moves are Ga by 0.35 Å.", "nearest_atoms_Å": ["Ni 0.00 0.00 0.00", "Ga -1.33 1.33 1.18", "P 0.21 -0.21 2.32", "P 0.21 2.44 -0.33", "P -2.44 -0.21 -0.33", "Ga 1.63 -1.63 0.98", "Ga -1.08 -1.60 -1.74", "Ga 1.60 1.08 -1.74"]}, "Bader_charges_and_volumes_in_r²SCAN": "Ni +0.09 e and 12.6 Å³", "elastic_dipole_eV": {"r²SCAN": [2.5, 2.5, 2.8, 1.7, -1.7, -1.9], "HSE06": [2.3, 2.3, 3.1, 0.0, 0.0, -1.6], "DD-r²SCAN": [2.4, 2.4, 3.1, 1.0, -1.0, -1.7]}, "relaxation_volume_Å3": {"r²SCAN": 4.8, "HSE06": 4.7, "DD-r²SCAN": 4.6}}, "hop": {"largest_moves_between_its_ends": "Ni by (-1.8, -1.8, 0.0) Å", "barrier_eV": {"r²SCAN": 0.66, "HSE06": 0.64, "DD-r²SCAN": 0.68}, "migration_dipole_eV": {"r²SCAN": [-0.8, -0.8, -0.4, 1.7, -1.7, -1.9], "HSE06": [-0.9, -0.9, -0.1, 0.0, 0.0, -1.6], "DD-r²SCAN": [-0.9, -0.9, -0.2, 1.0, -1.0, -1.7]}, "migration_volume_Å3": {"r²SCAN": -1.2, "HSE06": -1.1, "DD-r²SCAN": -1.2}, "slopes_of_the_barrier": {"meV_per_%_of_biaxial_strain": {"(0 0 1)": {"r²SCAN": 12, "HSE06": 17, "DD-r²SCAN": 16}, "(0 1 0), (1 0 0)": {"r²SCAN": 5, "HSE06": 2, "DD-r²SCAN": 3}}, "meV_per_%_of_strain_under_uniaxial_stress": {"[1 1 0]": {"r²SCAN": 25, "HSE06": 24, "DD-r²SCAN": 26}, "[1 -1 0]": {"r²SCAN": -13, "HSE06": -8, "DD-r²SCAN": -10}, "[1 0 -1], [0 1 1]": {"r²SCAN": -14, "HSE06": 1, "DD-r²SCAN": -9}, "[0 1 -1], [1 0 1]": {"r²SCAN": 20, "HSE06": 1, "DD-r²SCAN": 12}}}, "classical_rates_with_an_assumed_prefactor_of_1e13_per_s": {"at_400_°C": {"log10_of_hops_per_s": {"r²SCAN": 8.0, "HSE06": 8.2, "DD-r²SCAN": 7.9}, "factor_at_1_GPa_of_pressure": {"r²SCAN": 1.1, "HSE06": 1.1, "DD-r²SCAN": 1.1}, "range_of_the_methods_in_decades": 0.3}}}, "agreement_of_the_methods": "Each of the defect's volumes and slopes has 3 to 4 methods. Of the 8 that aren't close to zero, they differ on the sign of 1 (the uniaxial slope for the barrier on [1 0 -1]), and their range is a median 22% of the largest size. A repeat with r²SCAN in VASP gave no value of the migration volume. Its run didn't finish.", "series_in_r²SCAN": {"hydrostatic_pressure": {"volume_change_%": [-1.5, 0.0, 1.5], "pressure_GPa": [1.36, 0.0, -1.27], "lowest_form": {"change_in_formation_energy_meV": [50, 0, -48], "mean_distance_from_Ni_to_its_3_nearest_P_Å": [2.254, 2.259, 2.265]}, "saddle": {"change_in_formation_energy_meV": [40, 0, -38], "mean_distance_from_Ni_to_its_1_nearest_Ga_Å": [2.219, 2.219, 2.218]}, "barrier_eV": [0.655, 0.665, 0.674]}, "biaxial_strain_on_(0 0 1)_unless_another_is_named": {"strain_%": [-2.0, -1.0, 0.0, 1.0, 2.0], "stress_GPa": [-3.24, -1.56, 0.0, 1.46, 2.82], "volume_change_per_unit_strain": 1.15, "lowest_form": {"change_in_formation_energy_meV": [73, 37, 0, -38, -75], "mean_distance_from_Ni_to_its_3_nearest_P_Å": [2.252, 2.255, 2.259, 2.264, 2.27]}, "saddle": {"plane": ["(0 0 1)", "(0 0 1)", null, "(0 1 0)", "(0 1 0)"], "change_in_formation_energy_meV": [33, 21, 0, -38, -94], "mean_distance_from_Ni_to_its_1_nearest_Ga_Å": [2.24, 2.228, 2.219, 2.227, 2.306]}, "barrier_eV": [0.625, 0.648, 0.665, 0.664, 0.646]}, "uniaxial_stress_along_[1 1 0]_unless_another_is_named": {"strain_%": [-1.0, 0.0, 1.0], "stress_GPa": [-1.52, 0.0, 1.45], "volume_change_per_unit_strain": 0.56, "lowest_form": {"direction": ["[1 -1 0]", null, "[1 1 0]"], "change_in_formation_energy_meV": [11, 0, -28], "mean_distance_from_Ni_to_its_3_nearest_P_Å": [2.254, 2.259, 2.259]}, "saddle": {"direction": ["[1 1 0]", null, "[1 0 -1]"], "change_in_formation_energy_meV": [-8, 0, -35], "mean_distance_from_Ni_to_its_1_nearest_Ga_Å": [2.225, 2.219, 2.217]}, "barrier_eV": [0.646, 0.665, 0.657]}}, "run_times": ["r²SCAN relaxation and search for lower states of the perfect supercell, in our DFT code (256 atoms): 223 s on 32 vCPUs (AMD EPYC).", "r²SCAN relaxation and search for lower states, in our DFT code (257 atoms): 547 s on 32 vCPUs (AMD EPYC 9755).", "r²SCAN relaxations and searches for lower states under strain of the perfect supercell, in our DFT code, 6 runs (256 atoms): 277 to 584 s each on 32 vCPUs (AMD EPYC).", "r²SCAN relaxations and searches for lower states under strain, in our DFT code (257 atoms): 3,903 s on 32 vCPUs (AMD EPYC 9755).", "r²SCAN saddle search and search for lower states, in our DFT code (257 atoms): 1,087 s on 32 vCPUs (Intel Xeon).", "r²SCAN saddle searches and searches for lower states under strain, in our DFT code (257 atoms): 3,769 s on 32 vCPUs (AMD EPYC).", "HSE06 relaxation and search for lower states of the perfect supercell, in our DFT code (256 atoms): 56 s on one H200.", "HSE06 relaxation and search for lower states, in our DFT code (257 atoms): 69 s on one H100.", "HSE06 saddle search and search for lower states, in our DFT code (257 atoms): 244 s on one H100.", "PBEsol relaxation and search for lower states of the perfect supercell, in our DFT code (256 atoms): 196 s on 16 vCPUs (AMD EPYC).", "PBEsol relaxation and search for lower states, in our DFT code (257 atoms): 405 s on 16 vCPUs (AMD EPYC 9755).", "PBEsol saddle search and search for lower states, in our DFT code, 2 runs (257 atoms): 1,312 to 1,366 s each on 16 vCPUs (AMD EPYC 9755).", "DD-r²SCAN relaxation and search for lower states of the perfect supercell, in our DFT code (256 atoms): 99 s on one H200.", "DD-r²SCAN relaxation and search for lower states, in our DFT code (257 atoms): 132 s on one H100.", "DD-r²SCAN saddle search and search for lower states, in our DFT code (257 atoms): 159 s on one H100."]}